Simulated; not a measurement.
{"material": "amorphous Sc₀.₇Hf₀.₃O₁.₆₅ on monolayer WS₂", "family": "amorphous insulators on monolayer channels", "design": {"channel": "WS2", "host": "Sc", "guest": "Hf", "share": 0.3, "nitrogen": 0}, "what": "one periodic stack of amorphous Sc₀.₇Hf₀.₃O₁.₆₅ and monolayer WS₂, with two interfaces", "formula": "Hf13Sc30W12H8O75S24", "method": "A stack is periodic, with one perfect trigonal prismatic sheet of 12 formula units between the two faces of a film of the insulator. The film was melted and quenched alone by the learned potential PET-MAD, with every mass set to 25 u, and four hydrogens on each face, which extra anions balance (two H₂O in an oxide). Restraints kept it within 21 Å, the anions apart, and each hydrogen on an anion near its face. That potential, with D3's dispersion, laid the sheet on the film and set the stack's height. Then r²SCAN+rVV10 relaxed its atoms for up to about eight steps at Γ, and r²SCAN at one other k-point lined up the sheet and the film's middle by the potentials at their atoms. The insulator's edges are medians over 6 cells of the glass alone, which PET-MAD quenched and r²SCAN relaxed. They are from PBE0 with 1/ε∞ of exact exchange, in one snapshot of PET-MAD's zero-point and 300 K vibrations. The sheet is cut from the 2H crystal, as r²SCAN+rVV10 relaxes that. Its edges are the free sheet's in HSE06, each moved as spin–orbit coupling moves r²SCAN's. The code is our DFT code, but for the crystal, the spin–orbit shifts and the glass's ε∞, which are VASP's.", "check_against_measurements": {"summary": "This method failed its check, against 20 barriers for holes by photoemission on MoS₂ and WS₂ of one or more layers. A change of insulator was 1.31 eV off (root mean square), where 0.5 was allowed and predicting no change gives 1.28. The values were 1.0 eV off, and the worst, one each of TiO₂ and ZnO, 2.5 eV. Three changes of channel on silica were 0.95 eV off, against 0.57. Six conduction edges by internal photoemission were from 0.4 eV too low to 1.4 eV too high. These figures are from before hydrogen was tethered to the anions in the melt. The channel's gap, which the barrier for electrons subtracts, is unchecked, as are the density, the permittivity and the bonds.", "properties": {}}, "caveats": ["The barriers rest on the dipoles of the film's faces, which the potential and the assumed amount of hydrogen set, and the standard errors leave that out. The potential feels no long-range field, and nothing keeps a film unpolarised. So a stack's barriers are for the film's middle, between faces whose own can differ by 2 eV. An insulator that is grown on a sheet may meet it quite differently, and its screening of the sheet's gap isn't included.", "A stack has a gap if r²SCAN gives it over 0.3 eV at its one k-point. The others are averaged in, and the mean is unsound if they are the majority.", "By our own rule, a cell is partly crystallised if its cations' strongest Bragg peak is over half a perfect crystal's. Glassy ones have 0.15 to 0.4 of it, and some lie between.", "The hybrid's gaps of these glasses can miss those of real films by about 2 eV either way. Silica's is 9.9 eV against a measured 8.9 (Afanas'ev and Stesmans, 2000).", "The quick quench leaves defects in some films, such as molecules of water, or silicon with under four anions."], "this_stack": {"electron_barrier_ev": 2.236, "hole_barrier_ev": 1.642, "r2scan_gap_at_one_k_point_ev": 2.47}, "mean_of_all_stacks": {"electron_barrier_ev": 2.224, "hole_barrier_ev": 1.654, "percent_with_a_gap": 100.0}, "partly_crystallised": false, "strongest_bragg_peak_of_the_cations": 0.288, "closest_pair_across_without_hydrogen": {"atoms": "S–O", "angstrom": 3.01}, "hydrogens_on_no_anion": 0, "oxygens_with_two_or_more_hydrogens": 0, "quench_ps": 14.7, "structure_from_learned_potential": {"lattice_angstrom": [[10.97, 0.0, 0.0], [-5.485, 9.5, 0.0], [0.0, 0.0, 25.488]], "sites_fractional": [["W", 0.1813, 0.6673, 0.061], ["S", 0.8495, 0.3342, 0.9993], ["S", 0.848, 0.3349, 0.1221], ["W", 0.3491, 0.0012, 0.0606], ["S", 0.0159, 0.6683, 0.9994], ["S", 0.0145, 0.6673, 0.1218], ["W", 0.1818, 0.1687, 0.0614], ["S", 0.8481, 0.8347, 0.0001], ["S", 0.8488, 0.834, 0.122], ["W", 0.3484, 0.5007, 0.0616], ["S", 0.0148, 0.1674, 0.0001], ["S", 0.015, 0.1679, 0.123], ["W", 0.5145, 0.8334, 0.0614], ["S", 0.182, 0.5008, 0.0001], ["S", 0.1816, 0.5018, 0.1227], ["W", 0.5153, 0.3343, 0.0607], ["S", 0.1817, 0.0015, 0.9998], ["S", 0.1824, 0.0016, 0.1214], ["W", 0.6813, 0.6672, 0.0611], ["S", 0.3482, 0.3346, 0.9999], ["S", 0.3498, 0.3344, 0.1226], ["W", 0.8488, 0.0014, 0.0616], ["S", 0.5147, 0.6674, 0.0002], ["S", 0.5157, 0.6677, 0.1228], ["W", 0.6826, 0.1683, 0.0605], ["S", 0.3485, 0.8337, 0.9998], ["S", 0.3475, 0.8348, 0.122], ["W", 0.8486, 0.5008, 0.0603], ["S", 0.5152, 0.1677, 0.9992], ["S", 0.5165, 0.1678, 0.1212], ["W", 0.0151, 0.8339, 0.0608], ["S", 0.6814, 0.5013, 0.9993], ["S", 0.6826, 0.5007, 0.1213], ["W", 0.0149, 0.3341, 0.0613], ["S", 0.6812, 0.9997, 0.0004], ["S", 0.6812, 0.0014, 0.1223], ["Sc", 0.9691, 0.399, 0.635], ["O", 0.5927, 0.9663, 0.5716], ["O", 0.4722, 0.6292, 0.2904], ["Sc", 0.3471, 0.4869, 0.3477], ["Sc", 0.9105, 0.1126, 0.4357], ["O", 0.867, 0.759, 0.7476], ["Hf", 0.5135, 0.83, 0.3155], ["O", 0.2506, 0.0197, 0.3202], ["Sc", 0.0616, 0.1397, 0.5635], ["Sc", 0.2443, 0.3104, 0.659], ["Sc", 0.404, 0.1955, 0.5542], ["Sc", 0.3975, 0.8987, 0.5449], ["O", 0.6872, 0.8106, 0.3488], ["O", 0.6524, 0.6598, 0.4497], ["O", 0.2368, 0.8658, 0.4131], ["O", 0.8332, 0.5975, 0.4094], ["Sc", 0.6151, 0.1284, 0.6169], ["O", 0.0327, 0.2231, 0.282], ["Sc", 0.7676, 0.9936, 0.8131], ["O", 0.546, 0.9639, 0.3916], ["O", 0.1413, 0.2863, 0.3887], ["O", 0.4564, 0.3548, 0.4988], ["O", 0.3467, 0.8419, 0.7041], ["O", 0.94, 0.0687, 0.7652], ["Sc", 0.8337, 0.5839, 0.7182], ["O", 0.4068, 0.0498, 0.4937], ["O", 0.3405, 0.8479, 0.3218], ["Sc", 0.9972, 0.8847, 0.6826], ["O", 0.636, 0.5522, 0.6991], ["Sc", 0.3171, 0.0262, 0.6796], ["O", 0.1736, 0.8517, 0.2273], ["O", 0.3514, 0.5215, 0.6221], ["Sc", 0.6821, 0.7406, 0.7199], ["O", 0.0301, 0.9978, 0.2803], ["O", 0.9418, 0.3059, 0.709], ["O", 0.0947, 0.594, 0.6613], ["Sc", 0.2123, 0.5975, 0.5125], ["O", 0.6272, 0.2379, 0.5535], ["Sc", 0.7457, 0.246, 0.7273], ["O", 0.0887, 0.1013, 0.6659], ["O", 0.8758, 0.6636, 0.5475], ["O", 0.5706, 0.2398, 0.4069], ["O", 0.3663, 0.2399, 0.6879], ["O", 0.1488, 0.8987, 0.6319], ["O", 0.778, 0.1895, 0.4406], ["O", 0.4065, 0.0491, 0.6039], ["Hf", 0.2116, 0.6881, 0.3771], ["Hf", 0.6573, 0.6412, 0.2824], ["Sc", 0.3778, 0.9885, 0.2565], ["O", 0.9866, 0.5042, 0.5613], ["O", 0.6776, 0.0228, 0.2982], ["Sc", 0.6848, 0.8739, 0.6088], ["Sc", 0.5986, 0.4536, 0.4285], ["Hf", 0.1819, 0.9463, 0.4722], ["Sc", 0.7483, 0.4478, 0.5692], ["O", 0.7135, 0.0564, 0.6687], ["O", 0.0534, 0.213, 0.4913], ["O", 0.9077, 0.6761, 0.6501], ["Hf", 0.4934, 0.3043, 0.2777], ["Sc", 0.5506, 0.8007, 0.4389], ["O", 0.4094, 0.4297, 0.4104], ["O", 0.7105, 0.3928, 0.7461], ["Hf", 0.694, 0.158, 0.3605], ["O", 0.3263, 0.3092, 0.3057], ["Sc", 0.0705, 0.8427, 0.2934], ["O", 0.0516, 0.6689, 0.3327], ["O", 0.4667, 0.866, 0.2363], ["O", 0.4081, 0.1627, 0.2237], ["O", 0.6188, 0.4807, 0.2377], ["O", 0.102, 0.5801, 0.4451], ["O", 0.6151, 0.6963, 0.5622], ["O", 0.8399, 0.356, 0.3319], ["O", 0.9709, 0.9845, 0.3783], ["O", 0.2531, 0.1214, 0.4135], ["O", 0.5584, 0.4092, 0.5995], ["O", 0.5274, 0.1533, 0.3128], ["Sc", 0.9401, 0.6088, 0.4781], ["O", 0.613, 0.8299, 0.7723], ["Sc", 0.843, 0.5376, 0.3391], ["O", 0.7712, 0.913, 0.4548], ["O", 0.1567, 0.7891, 0.5218], ["O", 0.8561, 0.7266, 0.3157], ["Hf", 0.3067, 0.6562, 0.6621], ["Sc", 0.6372, 0.2148, 0.4766], ["O", 0.2378, 0.4725, 0.7093], ["Sc", 0.5676, 0.3553, 0.6809], ["Hf", 0.5507, 0.9365, 0.7214], ["O", 0.6233, 0.4827, 0.3393], ["O", 0.8717, 0.1412, 0.3604], ["Sc", 0.016, 0.3403, 0.3384], ["Hf", 0.8226, 0.7848, 0.3997], ["O", 0.6744, 0.0877, 0.7785], ["Sc", 0.7967, 0.7871, 0.5179], ["O", 0.5355, 0.125, 0.696], ["O", 0.7395, 0.833, 0.2424], ["O", 0.4014, 0.7639, 0.4907], ["O", 0.7596, 0.3463, 0.6428], ["Hf", 0.063, 0.7089, 0.5983], ["Sc", 0.3892, 0.0449, 0.3795], ["Hf", 0.2582, 0.2925, 0.4604], ["O", 0.2949, 0.4718, 0.5075], ["O", 0.966, 0.8239, 0.4629], ["O", 0.186, 0.5201, 0.3321], ["Sc", 0.8492, 0.9925, 0.3048], ["O", 0.801, 0.9965, 0.8849], ["O", 0.2756, 0.7165, 0.5893], ["O", 0.8158, 0.8921, 0.6706], ["O", 0.2024, 0.1056, 0.5161], ["O", 0.2828, 0.278, 0.5857], ["O", 0.4059, 0.6874, 0.3834], ["O", 0.0182, 0.2555, 0.6154], ["O", 0.7439, 0.434, 0.487], ["Hf", 0.4474, 0.4939, 0.5615], ["Sc", 0.9239, 0.1183, 0.6845], ["Hf", 0.1561, 0.1336, 0.3394], ["O", 0.5324, 0.7741, 0.672], ["O", 0.8732, 0.9542, 0.5649], ["O", 0.1631, 0.9596, 0.738], ["H", 0.5482, 0.8993, 0.2141], ["H", 0.1565, 0.8961, 0.1974], ["H", 0.7768, 0.8491, 0.2071], ["H", 0.0832, 0.2394, 0.2495], ["H", 0.1513, 0.439, 0.729], ["H", 0.7907, 0.0024, 0.9219], ["H", 0.0199, 0.0567, 0.7721], ["H", 0.1515, 0.8961, 0.7659]]}, "structure_after_r2scan": {"lattice_angstrom": [[10.97, 0.0, 0.0], [-5.485, 9.5, 0.0], [0.0, 0.0, 25.488]], "sites_fractional": [["W", 0.2228, 0.7835, 0.0607], ["S", 0.8883, 0.4492, 0.9994], ["S", 0.8885, 0.4508, 0.1228], ["W", 0.389, 0.1176, 0.0613], ["S", 0.0555, 0.7837, 0.9991], ["S", 0.0536, 0.7834, 0.1203], ["W", 0.2223, 0.2837, 0.0614], ["S", 0.8893, 0.9516, 0.0003], ["S", 0.8897, 0.9509, 0.1227], ["W", 0.3885, 0.6166, 0.0616], ["S", 0.0553, 0.2837, 0.9999], ["S", 0.0559, 0.2845, 0.1229], ["W", 0.5558, 0.9507, 0.0614], ["S", 0.2226, 0.6166, 0.9995], ["S", 0.222, 0.6176, 0.123], ["W", 0.5555, 0.4504, 0.0613], ["S", 0.2234, 0.1185, 0.9993], ["S", 0.2222, 0.1169, 0.123], ["W", 0.7224, 0.7834, 0.0611], ["S", 0.3886, 0.4505, 0.9999], ["S", 0.389, 0.45, 0.1232], ["W", 0.8884, 0.1177, 0.0616], ["S", 0.5549, 0.7834, 0.9999], ["S", 0.5564, 0.7835, 0.1227], ["W", 0.7217, 0.2835, 0.0614], ["S", 0.3898, 0.9511, 0.9996], ["S", 0.3883, 0.9505, 0.1226], ["W", 0.8872, 0.6157, 0.0603], ["S", 0.5556, 0.2839, 0.9996], ["S", 0.5553, 0.284, 0.1229], ["W", 0.0566, 0.9521, 0.0605], ["S", 0.721, 0.6167, 0.9991], ["S", 0.7224, 0.6169, 0.1226], ["W", 0.0557, 0.4509, 0.0613], ["S", 0.7219, 0.1171, 0.9998], ["S", 0.7217, 0.1172, 0.1234], ["Sc", 0.9622, 0.3651, 0.637], ["O", 0.5865, 0.9341, 0.5733], ["O", 0.452, 0.5929, 0.292], ["Sc", 0.3239, 0.4466, 0.3507], ["Sc", 0.9168, 0.0986, 0.43], ["O", 0.8585, 0.7273, 0.7488], ["Hf", 0.5007, 0.7962, 0.3169], ["O", 0.2351, 0.9754, 0.3227], ["Sc", 0.0529, 0.1076, 0.5634], ["Sc", 0.2341, 0.2778, 0.6597], ["Sc", 0.3981, 0.1641, 0.5546], ["Sc", 0.3926, 0.8665, 0.5462], ["O", 0.6691, 0.7754, 0.3516], ["O", 0.6451, 0.633, 0.4513], ["O", 0.2235, 0.8241, 0.414], ["O", 0.8226, 0.57, 0.409], ["Sc", 0.6088, 0.0969, 0.6176], ["O", 0.9431, 0.165, 0.2488], ["Sc", 0.7429, 0.9571, 0.8163], ["O", 0.5364, 0.9325, 0.391], ["O", 0.1404, 0.2443, 0.3944], ["O", 0.453, 0.3233, 0.4994], ["O", 0.3374, 0.8087, 0.703], ["O", 0.9179, 0.0316, 0.7701], ["Sc", 0.8243, 0.5518, 0.7197], ["O", 0.4017, 0.0165, 0.4934], ["O", 0.326, 0.8076, 0.3225], ["Sc", 0.9897, 0.8512, 0.6842], ["O", 0.6297, 0.522, 0.699], ["Sc", 0.3085, 0.9965, 0.6791], ["O", 0.1624, 0.8153, 0.2306], ["O", 0.3474, 0.4898, 0.6233], ["Sc", 0.6736, 0.7091, 0.7215], ["O", 0.0319, 0.9916, 0.2827], ["O", 0.933, 0.2735, 0.7113], ["O", 0.0882, 0.562, 0.6615], ["Sc", 0.2076, 0.5686, 0.5118], ["O", 0.6233, 0.2057, 0.5532], ["Sc", 0.7353, 0.2127, 0.7284], ["O", 0.0826, 0.0687, 0.6732], ["O", 0.8685, 0.6331, 0.5473], ["O", 0.5652, 0.2101, 0.4069], ["O", 0.3596, 0.2082, 0.6869], ["O", 0.1392, 0.8681, 0.6309], ["O", 0.7712, 0.1587, 0.4355], ["O", 0.4002, 0.0175, 0.6037], ["Hf", 0.1908, 0.6463, 0.3755], ["Hf", 0.6379, 0.6079, 0.2838], ["Sc", 0.3644, 0.9568, 0.2587], ["O", 0.972, 0.4684, 0.564], ["O", 0.6662, 0.9918, 0.3009], ["Sc", 0.6784, 0.8409, 0.6105], ["Sc", 0.5906, 0.4236, 0.4297], ["Hf", 0.1757, 0.9116, 0.4737], ["Sc", 0.7452, 0.4156, 0.5693], ["O", 0.7065, 0.0256, 0.6705], ["O", 0.0435, 0.1802, 0.4923], ["O", 0.9005, 0.6428, 0.6514], ["Hf", 0.4832, 0.2733, 0.2791], ["Sc", 0.5431, 0.7694, 0.4376], ["O", 0.4025, 0.3992, 0.4119], ["O", 0.7007, 0.36, 0.7469], ["Hf", 0.6874, 0.133, 0.3591], ["O", 0.3126, 0.2737, 0.3074], ["Sc", 0.0526, 0.8164, 0.2924], ["O", 0.0369, 0.6381, 0.3293], ["O", 0.4622, 0.8433, 0.2369], ["O", 0.4028, 0.133, 0.2248], ["O", 0.6009, 0.4505, 0.2378], ["O", 0.0905, 0.5477, 0.4459], ["O", 0.6092, 0.6646, 0.5633], ["O", 0.8066, 0.325, 0.3186], ["O", 0.9564, 0.9598, 0.3777], ["O", 0.2508, 0.0831, 0.4161], ["O", 0.552, 0.3757, 0.5994], ["O", 0.5091, 0.1159, 0.3147], ["Sc", 0.9314, 0.5791, 0.4772], ["O", 0.6003, 0.7967, 0.7731], ["Sc", 0.8292, 0.5124, 0.338], ["O", 0.7674, 0.8906, 0.4529], ["O", 0.149, 0.7536, 0.5225], ["O", 0.8422, 0.7017, 0.3149], ["Hf", 0.2993, 0.6232, 0.6622], ["Sc", 0.6327, 0.1837, 0.4761], ["O", 0.2257, 0.4392, 0.7095], ["Sc", 0.5607, 0.3243, 0.6807], ["Hf", 0.5397, 0.9039, 0.7217], ["O", 0.6109, 0.453, 0.3392], ["O", 0.8878, 0.1465, 0.3508], ["Sc", 0.9773, 0.3112, 0.3036], ["Hf", 0.8121, 0.7604, 0.4008], ["O", 0.6576, 0.0541, 0.7798], ["Sc", 0.7904, 0.759, 0.5183], ["O", 0.5262, 0.0922, 0.6958], ["O", 0.7255, 0.8024, 0.2442], ["O", 0.3978, 0.7334, 0.4913], ["O", 0.7517, 0.3132, 0.6439], ["Hf", 0.0544, 0.6761, 0.5994], ["Sc", 0.3812, 0.0028, 0.3818], ["Hf", 0.252, 0.2607, 0.4632], ["O", 0.2885, 0.4395, 0.5088], ["O", 0.9603, 0.7962, 0.4628], ["O", 0.1505, 0.4626, 0.3335], ["Sc", 0.8429, 0.9727, 0.3014], ["O", 0.7484, 0.9457, 0.8901], ["O", 0.268, 0.6817, 0.589], ["O", 0.8093, 0.8608, 0.6725], ["O", 0.1949, 0.0722, 0.5171], ["O", 0.275, 0.2449, 0.5863], ["O", 0.3838, 0.6484, 0.3842], ["O", 0.0167, 0.2227, 0.6187], ["O", 0.7382, 0.4022, 0.4866], ["Hf", 0.4425, 0.4628, 0.5628], ["Sc", 0.9163, 0.0851, 0.6886], ["Hf", 0.156, 0.1001, 0.3465], ["O", 0.5253, 0.7421, 0.6728], ["O", 0.8665, 0.9223, 0.5668], ["O", 0.1576, 0.9185, 0.7384], ["H", 0.5512, 0.8987, 0.2194], ["H", 0.1361, 0.8196, 0.1947], ["H", 0.7014, 0.8166, 0.2093], ["H", 0.0115, 0.1551, 0.2284], ["H", 0.1369, 0.4036, 0.728], ["H", 0.7911, 0.9385, 0.9218], ["H", 0.9918, 0.0103, 0.7772], ["H", 0.1553, 0.8512, 0.763]]}, "definitions": "The barrier for holes is the channel's valence edge less the insulator's, and that for electrons is the insulator's conduction edge less the channel's. By our own rule, the glass's valence edge passes over one filled level for every 20 anions, which in oxides usually puts it 0.2 to 0.7 eV under the highest, and with nitrogen can put it further. Its conduction edge passes over up to as many empty levels that are spread over fewer than ten atoms.", "run_times": ["r²SCAN and HSE06 on the channel in our DFT code, 2 runs (3 to 12 atoms): 22 to 28 s each on 16 vCPUs (AMD EPYC, Intel Xeon).", "melt, quench and vibrations of the glass with PET-MAD, 6 runs (106 atoms): 2,144 to 2,496 s each on 4 vCPUs (AMD EPYC).", "r²SCAN relaxation of the glass in our DFT code, 6 runs (106 atoms): 123 to 432 s each on 16 vCPUs (AMD EPYC).", "levels of the glass in our DFT code, once with HSE06 and twice with dielectric-dependent PBE0, 6 runs (106 atoms): 331 to 593 s each on 16 vCPUs (AMD EPYC).", "melt and quench of the film with PET-MAD, 16 runs (126 atoms): 1,085 to 2,797 s each on 4 vCPUs (AMD EPYC, Intel Xeon).", "relaxation of the sheet on the film with PET-MAD and D3, 16 runs (162 atoms): 327 to 798 s each on 4 vCPUs (AMD EPYC, Intel Xeon).", "r²SCAN+rVV10 relaxation of the stack in our DFT code, 16 runs (162 atoms): 75 to 151 s each on 16 vCPUs (AMD EPYC, Intel Xeon)."]}